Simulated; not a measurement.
{"title": "Dissociative adsorption, on bare Mo(110): AlCl₃ monomer dissociates at its bond to Cl", "sort": "dissociative adsorption", "process": "Steps of this sort occur in chemical vapour and atomic layer deposition. These molecules and this surface are one of many combinations that were calculated for comparison, and need not be a working process.", "equation": "AlCl₃ → AlCl₂* + Cl*", "notation": "A star marks what is bound to the surface. AlCl₃ arrives as a monomer. Such compounds can form dimers or chains, and the energies leave out what it takes to part those.", "surface": "bare Mo(110)", "molecules": ["AlCl₃, aluminium trichloride"], "series": [{"series": "on several surfaces: AlCl₃ monomer dissociates at its bond to Cl", "what_changes": "the surface", "here": "bare Mo(110)"}, {"series": "on bare Mo(110): MCl₃ dissociates at its bond to Cl", "what_changes": "the central atom M", "here": "Al (monomer)"}, {"series": "on bare Mo(110): AlL₃ dissociates at its bond to L", "what_changes": "the ligand L", "here": "Cl (monomer)"}], "method": {"slab": "The slab was cut from the bulk crystal, with 4 atomic layers. The lowest 2 are held at the bulk's places. The cell has r²SCAN+rVV10's own lattice constants. For this record DFT relaxed all but the 32 held atoms of the slab's 64 (Mo₆₄), in a periodic cell of 10.89 by 10.89 Å at 109° (1.12 nm²) that is 22.5 Å high.", "dft": "Plane-wave PAW DFT in our DFT code, with a cutoff of 510 eV (around which the plane waves fade out), a 3×3 mesh of k-points centred on Γ, Gaussian smearing of 0.2 eV and a dipole correction. Each gas is one molecule in a box, at the same cutoff. Structures were converged on r²SCAN+rVV10's own forces, to 0.03 eV/Å unless a doubt says otherwise, by our optimiser, in which a learned potential only chooses the next point. Each energy is then a single point with a search for lower electronic states, magnetic ones included. The values in rev-vdW-DF2 and RPBE are such single points on r²SCAN+rVV10's structures, and not those methods' own minima or saddles. RPBE has no dispersion term, so can put a state that dispersion binds, as it does a large adsorbed molecule, far too high.", "search": "Paths were searched with the potential PET-MAD (PET-MAD-S 1.6, learned from r²SCAN without spin), with D3(BJ) added. From 4 choices of reacting atoms it relaxed 224 poses with the bonds half made, tried to climb from 38 of them to saddles, and drove the bonds from 20 other starts, and found 20 paths, repeats included. The choices were of these sorts: over one Mo atom; with the molecule's Al brought to a Mo atom bonded to ten Mo, and its Cl to a Mo atom bonded to ten Mo. A second learned potential made 153 further searches for saddles and relaxed 200 poses of the adsorbed gas. One of the lowest paths was then tried in DFT. A lower path, or another reaction altogether, may exist. Any barrier between the gas and the path's start wasn't searched for in DFT.", "zero_point_terms": "They are harmonic, from the vibrations of 6 atoms at and around the reacting bonds, with all the others held. Each is for r²SCAN+rVV10's own states, and needn't suit a method whose value is between others."}, "known_errors": ["This sort of step missed our check against measurements. Against 10 barriers from the gas to the dissociation of H₂, CH₄ and NH₃ on elemental metals, derived from experiments, r²SCAN+rVV10 was off by 0.34 eV on average (55% of their mean size), and too low in 9. Of 24 differences over 0.3 eV between those cases, r²SCAN+rVV10 had the right sign in 24, and was off by 0.26 eV (35%) on average. Most of the references are for a rigid face, where ours relaxes. That of H₂ on Ru is on the way in from the gas, where ours is a later saddle. No precursor was checked.", "In 97 random steps of this kind, searched with one potential, a second search with twice the tries found a path more than 0.1 eV lower, or one with no barrier, in 16, where barriers averaged 0.9 eV. Three slower ones hadn't ended, and neither search can find a mechanism that wasn't among its routes.", "On our structures, mostly of non-metals, VASP's single points repeated 133 of r²SCAN+rVV10's barriers to 0.008 eV on average (1% of their mean size), and 159 reaction energies to 0.012 eV (1%). A finer k-mesh moved such values by under 0.01 eV on average (under 1%), and by 0.17 eV at most.", "Energies are electronic ones, extrapolated to no smearing, with no zero-point, thermal or entropy terms and no spin–orbit coupling. They hold for this slab and coverage, and the slab's size wasn't varied for this case."], "doubts": ["Some of these results are doubtful; see the notes after them."], "reacting_bonds": {"site_and_mechanism": "with the molecule's Al brought to a Mo atom bonded to ten Mo, and its Cl to a Mo atom bonded to ten Mo", "bonds_to_break": ["Al65–Cl67"], "pairs_that_the_search_drew_together": ["Al65–Mo52", "Cl67–Mo64"]}, "outcome": "No barrier was found along this path. DFT followed it downhill to the reacted state. It starts 0.47 eV below the reactants apart, with the gas's nearest atom 4.2 Å from one of the surface's. The gas can also stay whole, as the adsorbed complex, and the barrier from that is unknown.", "values": [{"quantity": "barrier from the path's start to its end", "definition": "No saddle was found, in r²SCAN+rVV10. The other methods didn't test that.", "eV": {"r²SCAN+rVV10": 0.0}}, {"quantity": "adsorption energy", "definition": "The energy of the adsorbed complex less that of the reactants apart. It's negative where the gas binds, before it reacts. Only places near the reacting sites were searched.", "eV": {"r²SCAN+rVV10": -2.73, "rev-vdW-DF2": -2.44, "RPBE": -1.3}, "agreement": "The slab's 2 methods with dispersion agree on the sign, and span 0.29 eV, or 11% of r²SCAN+rVV10's value. RPBE, without dispersion, has the same sign as r²SCAN+rVV10.", "zero_point_term_to_add_eV": {"r²SCAN+rVV10": 0.01}}, {"quantity": "reaction energy, with further reactions", "definition": "The energy of the path's end less that of the reactants apart. It's negative where the step releases energy. The product is the minimum in which this path ends, and may not be the lowest. It isn't that of the equation as written, since other bonds have changed too (in the path's end, Mo49–Cl66, Mo51–Al65, Mo52–Cl66, Mo55–Al65, Mo56–Al65 and Mo64–Cl66 formed, and Al65–Cl66 parted).", "eV": {"r²SCAN+rVV10": -3.89, "rev-vdW-DF2": -3.55, "RPBE": -2.31}, "agreement": "The slab's 2 methods with dispersion agree on the sign, and span 0.34 eV, or 9% of r²SCAN+rVV10's value. RPBE, without dispersion, has the same sign as r²SCAN+rVV10.", "zero_point_term_to_add_eV": {"r²SCAN+rVV10": 0.01}}], "states": {"about": "All of these are r²SCAN+rVV10's, unless a key names another method. An atom's number is its place in the cell, and a bonded neighbour is any atom within about 1.3 times the sum of the covalent radii, which at a saddle can be a mere contact. Energies count from the surface before the step, with any arriving gas far away. Where a molecule has no bound empty level, its LUMO is a state of its box. A d band's centre is taken from 10 eV below the Fermi level to 5 eV above. The dipole is the whole cell's, and is positive where its positive end is on top.", "in_order": [{"state": "the surface before the step", "is": "a minimum", "bonded_neighbours_Å": {"Mo52": "10 Mo at 2.65 to 3.14", "Mo64": "10 Mo at 2.65 to 3.15"}, "bader_charges_e": {"Mo52": -0.07, "Mo64": -0.07}, "work_function_eV": 4.74, "d_band_centres_from_the_fermi_level_eV": {"Mo52": -0.34, "Mo64": -0.34}, "dipole_e_Å": 0.08}, {"state": "the arriving gas", "is": "a molecule of AlCl₃", "lengths_Å": {"Al65–Cl67": 2.07}, "bonded_neighbours_Å": {"Al65": "Cl67 2.07, Cl68 2.07, Cl66 2.07", "Cl67": "Al65 2.07"}, "bader_charges_e": {"Al65": 2.44, "Cl67": -0.81}, "homo_lumo_gap_eV": {"r²SCAN+rVV10": 6.51}}, {"state": "the adsorbed complex", "is": "a minimum off the path, the lowest that was found with the gas whole, which may lie at another site", "energy_eV": -2.73, "lengths_Å": {"Al65–Cl67": 2.17, "Al65–Mo51": 2.67, "Al65–Mo63": 2.75}, "bonded_neighbours_Å": {"Mo51": "Al65 2.67, 10 Mo at 2.68 to 3.17, Cl68 2.74", "Mo63": "10 Mo at 2.68 to 3.26, Cl67 2.74, Al65 2.75", "Al65": "Cl66 2.17, Cl67 2.17, Cl68 2.20, Mo51 2.67, Mo63 2.75, Mo52 2.75", "Cl67": "Al65 2.17, Mo63 2.74"}, "bader_charges_e": {"Mo51": 0.03, "Mo63": 0.05, "Al65": 1.86, "Cl67": -0.8, "sum over the atoms from the gas": -0.53}, "work_function_eV": 4.63, "dipole_e_Å": 0.13, "other_bonds_since_the_reactants": "Mo51–Al65, Mo51–Cl68, Mo52–Cl66, Mo63–Al65 and Mo63–Cl67 formed"}, {"state": "the path's start", "is": "no minimum, but the point from which DFT's free relaxation began, as the potential's search placed it", "energy_eV": -0.47, "lengths_Å": {"Al65–Cl67": 2.08, "Al65–Mo52": 4.3, "Cl67–Mo64": 4.2}}, {"state": "the path's end", "is": "a minimum", "energy_eV": -3.89, "lengths_Å": {"Al65–Cl67": 5.03, "Al65–Mo52": 2.93, "Cl67–Mo64": 2.61}, "bonded_neighbours_Å": {"Mo52": "Cl66 2.50, 10 Mo at 2.63 to 3.22, Al65 2.93", "Mo64": "Cl66 2.59, Cl67 2.61, 10 Mo at 2.72 to 3.15", "Al65": "Cl68 2.10, Mo51 2.62, Mo56 2.62, Mo55 2.91, Mo52 2.93", "Cl67": "Mo63 2.49, Mo59 2.52, Mo64 2.61"}, "bader_charges_e": {"Mo52": 0.17, "Mo64": 0.25, "Al65": 1.24, "Cl67": -0.62, "sum over the atoms from the gas": -0.84}, "work_function_eV": 5.11, "dipole_e_Å": -0.18, "other_bonds_since_the_reactants": "Mo49–Cl66, Mo51–Al65, Mo52–Cl66, Mo55–Al65, Mo56–Al65, Mo59–Cl67, Mo63–Cl67 and Mo64–Cl66 formed, and Al65–Cl66 parted"}]}, "structures": {"about": "Positions in Å of the reacting groups and the atoms that hold them, with the vacuum along +z. The slab is periodic in its plane, so two bonded atoms may be printed a cell apart. The minima and saddles are r²SCAN+rVV10's.", "the path's start": "Mo49 3.63 5.13 12.60; Mo51 5.45 0.00 12.61; Mo52 4.53 2.57 12.59; Mo55 8.16 0.00 12.59; Mo56 7.25 2.56 12.60; Mo59 10.89 0.00 12.59; Mo63 2.72 0.00 12.59; Mo64 1.81 2.56 12.60; Al65 4.24 1.89 16.82; Cl66 5.62 3.38 17.20; Cl67 2.22 2.36 16.78; Cl68 4.86 -0.09 16.84", "the path's end": "Mo49 3.61 5.16 12.61; Mo51 5.42 -0.02 12.57; Mo52 4.64 2.52 12.70; Mo55 8.17 0.02 12.64; Mo56 7.27 2.60 12.57; Mo59 10.85 0.03 12.61; Mo63 2.78 -0.06 12.62; Mo64 1.77 2.60 12.69; Al65 6.42 1.23 14.64; Cl66 3.31 3.57 14.53; Cl67 1.42 0.78 14.53; Cl68 6.38 1.30 16.74"}, "notes_on_the_results": {"doubts": ["By the path's end, Mo49–Cl66, Mo51–Al65, Mo52–Cl66, Mo55–Al65, Mo56–Al65 and Mo64–Cl66 formed, and Al65–Cl66 parted too. The equation doesn't show that, and the energies include it.", "The program warned of the electronic state or energy of the path's start (density in vacuum)."]}, "run_times": ["search for the step's paths with the learned potential PET-MAD and D3(BJ) (68 atoms): 1,052 s on 16 vCPUs (AMD EPYC).", "first guesses at the step's saddles with the learned potential PET-MAD and D3(BJ) (68 atoms): 201 s on 16 vCPUs (AMD EPYC).", "searches for saddles and their ends with a learned potential, and not DFT, 3 runs (68 atoms): 18 to 99 s each on one shared H100.", "turning groups about their bonds, with no energies: 2 s on 4 vCPUs (Intel Xeon).", "relaxations with a learned potential, and not DFT, 2 runs (68 atoms): 36 to 37 s each on one shared H100.", "checks of the proposed structures with the learned potential PET-MAD and D3(BJ), 2 runs (68 atoms): 14 to 83 s each on 8 vCPUs (AMD EPYC, Intel Xeon).", "r²SCAN+rVV10 relaxation in our DFT code, with the learned potential PET-MAD choosing the steps, 7 runs (64 to 68 atoms): 86 to 421 s each on 16 vCPUs (AMD EPYC, Intel Xeon).", "r²SCAN+rVV10 single point in our DFT code, with a search for lower electronic states, 9 runs (64 to 68 atoms): 501 to 1,630 s each on 16 vCPUs (AMD EPYC, Intel Xeon, Intel Xeon 6975P-C).", "r²SCAN+rVV10 relaxation of a molecule in our DFT code, with the learned potential PET-MAD choosing the steps (4 atoms): 19 s on 8 vCPUs (AMD EPYC).", "r²SCAN+rVV10 single point of a molecule in our DFT code, with a search for lower electronic states (4 atoms): 19 s on 8 vCPUs (AMD EPYC).", "r²SCAN+rVV10 search for saddles and their ends in our DFT code, with the learned potential PET-MAD choosing the steps (68 atoms): 993 s on 16 vCPUs (AMD EPYC).", "search for the lowest product with the learned potential PET-MAD and D3(BJ) (68 atoms): 189 s on 16 vCPUs (AMD EPYC).", "rev-vdW-DF2 single point of a molecule in our DFT code, with a search for lower electronic states (4 atoms): 13 s on 8 vCPUs (AMD EPYC).", "RPBE single point of a molecule in our DFT code, with a search for lower electronic states (4 atoms): 10 s on 8 vCPUs (AMD EPYC).", "rev-vdW-DF2 single point in our DFT code, with a search for lower electronic states (64 atoms): 292 s on 16 vCPUs (AMD EPYC).", "RPBE single point in our DFT code, with a search for lower electronic states (64 atoms): 344 s on 16 vCPUs (AMD EPYC).", "rev-vdW-DF2 single points on 2 structures in our DFT code, with a search for lower electronic states (68 atoms): 1,046 s on 16 vCPUs (Intel Xeon).", "RPBE single points on 2 structures in our DFT code, with a search for lower electronic states (68 atoms): 472 s on 16 vCPUs (AMD EPYC).", "r²SCAN+rVV10 force constants by finite differences in our DFT code, 3 runs (64 to 68 atoms): 481 to 1,733 s each on 16 vCPUs (AMD EPYC, Intel Xeon).", "r²SCAN+rVV10 force constants by finite differences in our DFT code (4 atoms): 55 s on 8 vCPUs (AMD EPYC)."]}